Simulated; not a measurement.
{"formula": "Rb12KO7", "space_group": "R-3", "property": "orbital make-up of the electronic states", "method": {"name": "r²SCAN+rVV10, with Löwdin's projections of the states", "program": "our DFT code", "known_error": "In our tests on 61 crystals, our DFT code and VASP agreed within 0.05 eV on a centre and 1 point on a share nine times in ten, but another choice of orbitals often changes a share by 10 to 60% of itself, and typically moves a centre by 0.1 eV, or by 0.3 for an early metal's d and 0.7 for a metal's p."}, "notes": ["Our DFT code projects the states on free atoms' orbitals, made orthogonal by Löwdin's method, and our own script averages over energy, so counts and shares are approximate.", "A shell's centre is the mean energy of the middle 80% of its filled states, over all its element's atoms, and its marks are the means around their 10% and 90% points. Its count includes its share of the bonds, so a formally empty shell has one too.", "What a shell has below the lowest energy that is counted, as in the 2s bands of N, O and F, is left out, so its count can be short.", "Energies are from the Fermi level, and states are counted down to −12 eV, or −17 for Rb 4p and K 3p. A shell may have gaps between its marks, so its centre is a mean and needn't be a level. Weight in a distant band can pull a mark far out, and the centre too.", "Densities of states are of both spins, and are converged to about 5%, except beside narrow peaks and in dips. Those at the Fermi level are averaged over about 0.1 eV, so beside a steep edge they take in its tail.", "The empty d shells of Rb and K aren't projected on, though those of Ca, Sr and Ba are. So the other atoms' figures take in part of that weight, and can read up to about a fifth higher than they would beside one of those three.", "The rest of the states lies in shells that aren't named, such as most elements' outer s, or in no orbital, as between the atoms. Most metals' empty p shells aren't projected on, so their neighbours' counts and shares take in part of that weight.", "These states are calculated without spin–orbit coupling, which would split Rb 4p."], "caution": "The crystal's structure or ground state is in some doubt; see the notes after the results.", "structure": {"cell": {"a": 14.35, "c": 9.962}, "sites": [["Rb", "18f", 0.0318, 0.1562, 0.3222], ["Rb", "18f", 0.0335, 0.5581, 0.6653], ["K", "3a", 0, 0, 0], ["O", "3b", 0, 0, 0.5], ["O", "18f", 0.0306, 0.188, 0.8229]], "relaxed_in": "r²SCAN+rVV10", "starting_structure": "a calculated one from the Alexandria database"}, "values": {"filled_shells": {"Rb 4p": {"electrons_per_atom": 6.0, "centre_eV": -11.06, "lower_mark_eV": -11.6, "upper_mark_eV": -10.6}, "K 3p": {"electrons_per_atom": 6.0, "centre_eV": -13.5, "lower_mark_eV": -13.5, "upper_mark_eV": -13.5}, "O 2p": {"electrons_per_atom": 5.3, "centre_eV": -0.62, "lower_mark_eV": -1.1, "upper_mark_eV": -0.3}}, "states_at_the_fermi_level_per_eV_per_atom": 0.5, "mean_states_per_eV_per_atom_in_ranges_from_the_fermi_level": {"−1.5 to 0 eV": 1.37, "−0.3 to 0 eV": 0.58, "0 to 0.3 eV": 0.17, "0 to 1.5 eV": 0.079}, "shares_at_the_fermi_level_percent": {"O 2p": 92, "the rest": 8}, "states_at_the_fermi_level_per_eV_per_atom_of_its_element": {"O 2p": 1.31}}, "ground_state": {"method": "r²SCAN+rVV10", "program": "our DFT code", "energy_above_hull_meV_per_atom": 119, "magnetic_order": "ferromagnetic", "kind_of_order_is_decided_in_this_method": false}, "notes_on_the_results": {"notes": ["Within 1.5 eV of the Fermi level the density of states, per eV and atom and averaged over about 0.1 eV, is highest (3.38) at −0.50 eV. It stays above half of that from −0.88 to −0.33 eV. Unaveraged, it is under 0.002, as in a gap or a very light band, from about +0.13 to +0.58 eV.", "The remaining notes are on the crystal's structure and ground state.", "Started from a learned potential's guess instead, DFT relaxes the crystal into another form, with space group R-3 and 25.21 Å³ per atom, which is 13 meV per atom lower, and which the energy above the hull doesn't count.", "The magnetic order is undecided, since the lowest states are too close to rank with confidence. DFT often gives a metal weak moments that the real one lacks, so this one's may not be real.", "The ground state's Fermi level lies less than 0.1 eV below a gap of about 0.4 eV, with 1 hole between them for every 20 atoms. The crystal's carriers and moments are those of holes in its anions' p bands. A functional without exact exchange spreads such holes too far, and so can a hybrid on the same symmetric structure. A real crystal would probably trap them, on single anions or in bonds between two, and not be a magnetic metal."]}, "run_times": {"this_property": ["Our DFT code, r²SCAN+rVV10 single point with density of states (20 atoms, 5×5×5 k-mesh, 9×9×9 k-mesh for the density of states, spin-polarised): 3.5 min on 16 vCPUs (Intel Xeon)."]}}